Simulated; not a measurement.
{"formula": "Ba4Bi3O11", "space_group": "Amm2", "property": "relaxed structure and formation energy", "method": {"name": "r²SCAN", "program": "dft", "known_error": "On oxides and halides in our tests, it missed measured formation enthalpies by 0.07 eV per atom and volumes by 1% on average. Its competing phases and elements may have used any of our builds. Put on one zero, their energies agreed within 0.13 meV per atom in nine of ten, but about one magnetic run in fifty ended in another state."}, "notes": ["A learned potential took the relaxation's first steps, and DFT finished it. No distortion of lower symmetry was looked for, except any that an order of spins or orbitals brings, so the crystal may be unstable against one.", "The values with spin–orbit coupling rest on a further run, with no atom moved. All the others leave it out. In our tests on four compounds of Pb, formation energies lay 0.12 eV per atom below measured enthalpies on average without the coupling, and 0.03 below with it.", "The hull is built from a list of measured and predicted phases of these elements, in the same method. Most of those were relaxed by a learned potential and then loosely by DFT, which in a few left the potential's cell as it was.", "Without spin–orbit coupling, which lowers free atoms of Tl, Pb, Bi and Po, the cohesive energy is too high.", "The states at the Fermi level are averaged over about 0.1 eV.", "A label such as Bi1 counts that element's sites, in the structure's order.", "The formation energy is relative to bcc Ba, rhombohedral Bi and O₂ molecules.", "Our list of phases has no other structure of this formula, so none was compared.", "The relaxed crystal is itself among the listed phases, one from the Materials Project."], "caution": "Some of these results are doubtful; see the notes after them.", "values": {"formation_energy_eV_per_atom": -1.932, "energy_above_hull_meV_per_atom": 78, "cohesive_energy_eV_per_atom": 4.5, "band_gap_eV": 0.0, "states_at_fermi_level_per_eV_per_atom": 0.15, "unenhanced_sommerfeld_coefficient_mJ_per_K2_per_mol_of_atoms": 0.36, "density_g_per_cm3": 6.8, "volume_Å3_per_atom": 18.34, "magnetic_order": "none", "formation_energy_with_spin_orbit_eV_per_atom": -1.857, "band_gap_with_spin_orbit_eV": 0.0, "states_at_fermi_level_with_spin_orbit_per_eV_per_atom": 0.15, "dimensions_of_bonding": 3, "is_polar": true, "nearest_neighbours_Å": {"Bi–O": 1.99, "Ba–O": 2.54}, "neighbours": {"Ba": "10 O (1 at 2.54 and 9 at 2.86 to 3.27 Å)", "Bi1": "6 O at 2.03 to 2.23 Å [BiO₆ octahedron, uneven bonds]", "Bi2": "6 O at 2.13 to 2.21 Å [BiO₆ octahedron]", "Bi3": "5 O (3 at 1.99 and 2 at 2.20 Å)", "O1, O2, O5 and O6": "2 Bi at 2.12 to 2.23 Å (177 to 180° apart) and 4 Ba at 2.93 to 3.17 Å", "O3": "1 Bi at 1.99 Å and 4 Ba at 3.03 Å", "O4": "1 Bi at 2.03 Å and 4 Ba (2 at 2.86 and 2 at 3.27 Å)", "O7": "1 Bi at 1.99 Å and 2 Ba at 2.54 Å"}, "shortest_distances_of_other_pairs_Å": {"Ba–Bi": 3.63, "Ba–Ba": 3.98}, "lowest_mixture_of_other_formulas": [{"formula": "Ba4Bi2O9", "space_group": "P-1", "share_of_atoms": 0.417, "formation_energy_eV_per_atom": -2.152, "structure_is_by_analogy": true}, {"formula": "Ba2Bi2O7", "space_group": "Imma", "share_of_atoms": 0.306, "formation_energy_eV_per_atom": -1.831, "structure_is_by_analogy": true}, {"formula": "BaBiO3", "space_group": "C2/m", "share_of_atoms": 0.278, "formation_energy_eV_per_atom": -1.995, "structure_is_from": "the Materials Project"}], "energy_above_that_mixture_meV_per_atom": 78}, "structure": {"cell": {"a": 8.811, "b": 8.652, "c": 8.662}, "sites": [["Ba", "8f", 0.2441, 0.2302, 0], ["Bi", "2a", 0, 0, 0.2472], ["Bi", "2a", 0, 0, 0.7379], ["Bi", "2b", 0.5, 0, 0.733], ["O", "2a", 0, 0, 0.4919], ["O", "2a", 0, 0, 0.9896], ["O", "2b", 0.5, 0, 0.9631], ["O", "4c", 0.2299, 0, 0.2367], ["O", "4c", 0.2508, 0, 0.7401], ["O", "4d", 0, 0.2494, 0.7357], ["O", "4e", 0.5, 0.1979, 0.6152]], "relaxed_in": "r²SCAN", "before_relaxation": {"source": "a calculated one from the Materials Project", "space_group": "Amm2", "cell": {"a": 8.935, "b": 8.791, "c": 8.792}, "sites": [["Ba", "8f", 0.2445, 0.2305, 0], ["Bi", "2a", 0, 0, 0.2423], ["Bi", "2a", 0, 0, 0.7333], ["Bi", "2b", 0.5, 0, 0.7321], ["O", "2a", 0, 0, 0.4865], ["O", "2a", 0, 0, 0.9841], ["O", "2b", 0.5, 0, 0.9629], ["O", "4c", 0.2312, 0, 0.2309], ["O", "4c", 0.2506, 0, 0.733], ["O", "4d", 0, 0.2494, 0.7263], ["O", "4e", 0.5, 0.2033, 0.6213]]}}, "notes_on_the_results": {"notes": ["Through its 10 O, Ba shares faces with 5 Ba and 4 Bi, edges with 1 Ba and 2 Bi, and corners with 9 Ba. Through its 6 O, Bi1 shares faces with 8 Ba, and corners with 4 Bi (Bi–O–Bi 177 to 180°). Through its 6 O, Bi2 shares faces with 8 Ba, and corners with 6 Bi (Bi–O–Bi 177 to 180°). Through its 5 O, Bi3 shares edges with 8 Ba, and corners with 2 Bi (Bi–O–Bi 178°).", "No moments survive from a start with parallel spins.", "By the formula's charges, its Bi has a partly filled s shell, so in the real crystal those ions may split into two valences and open a gap. In our tests BaBiO₃, SrBiO₃ and BiO₂ were metals with one Bi site, but had gaps in lower forms with two."]}, "run_times": {"relaxation_and_ground_state": ["The learned potential PET-MAD, first guess at the structure, which DFT may not use (18 atoms): 14 s on 4 vCPUs (Intel Xeon).", "r²SCAN single point, 3 runs (18 atoms): from 19 s (72 k-points, light settings) to 48 s (72 k-points, spin-polarised, light settings) on 4 vCPUs (AMD EPYC), summing to 97 s.", "r²SCAN single point (18 atoms, 256 k-points): 23 s on 16 vCPUs (AMD EPYC).", "r²SCAN relaxation (18 atoms, 108 k-points, 5 steps): 19 s on 16 vCPUs (AMD EPYC).", "r²SCAN single point with band energies (18 atoms, 150 k-points, bands at 139 k-points): 38 s on 16 vCPUs (AMD EPYC).", "r²SCAN single point with density of states (18 atoms, 64 k-points, 512-point k-mesh for the density of states): 23 s on 16 vCPUs (AMD EPYC).", "r²SCAN+SOC single point with density of states (18 atoms, 64 k-points, 512-point k-mesh for the density of states): 86 s on 16 vCPUs (AMD EPYC).", "Together these used 58 vCPU-minutes."]}}